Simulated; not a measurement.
{"formula": "MgAuZn", "space_group": "I4mm", "property": "Mössbauer parameters", "of": {"nucleus": "197Au"}, "method": {"name": "r²SCAN", "program": "dft", "known_error": "Those of linear gold(I) were 11 to 38% too small, and those of square-planar gold(III) up to 1.9 mm/s off, most of all where the measured one is near zero."}, "notes": ["Spin–orbit coupling is left out, which can move the gradients at and beside Au. In our tests it moved some heavy elements' by next to nothing, and Bi's in Bi₂Se₃ by over half.", "The line was fitted to shifts from −1.47 to +2.45 mm/s, so one outside that range may be further off."], "caution": "The crystal's structure or ground state is in some doubt; see the notes after the results.", "structure": {"cell": {"a": 3.397, "c": 8.595}, "sites": [["Mg", "2a", 0, 0, 0], ["Au", "2a", 0, 0, 0.3334], ["Zn", "2a", 0, 0, 0.6725]], "relaxed_in": "r²SCAN", "starting_structure": "a calculated one from the Alexandria database"}, "values": {"sites": {"Au": {"isomer_shift_mm_per_s": null, "quadrupole_splitting_mm_per_s": -1.66, "Vzz_1e21_V_per_m2": -15.7, "asymmetry": 0, "Vzz_axis": "along c (along its bonds to Mg and Zn)"}}}, "ground_state": {"method": "r²SCAN", "program": "dft", "energy_above_hull_meV_per_atom": 50, "magnetic_order": "none"}, "notes_on_the_results": {"notes": ["The parameters are for atoms at rest. Velocities are for the γ ray of 77.3 keV. The splitting has the sign of eQVzz, for the ground level's tabulated quadrupole moment Q of +547 mb (Stone, IAEA, INDC(NDS)-0833, 2021).", "At Au the isomer shift comes out as +3.74 mm/s.", "By Löwdin's projections in the DFT code, Au's d orbitals hold 9.80 electrons, and dxy + dx²−y² − (dxz + dyz)/2 − dz² is +0.01, with z along the axis of Vzz. These counts move charge from anions to cations, so they compare only between sites with like neighbours, and to about 0.03 electron. A positive imbalance makes Vzz more positive, but uneven p orbitals, which aren't counted, often outweigh it.", "The isomer shift is against a source in Pt, from the density at the nucleus by a straight line that is fitted to the measured shifts of 12 sites. It misses those by nearly a fifth of their range, so the shift isn't given as a value.", "The remaining notes are on the crystal's structure and ground state.", "The crystal lies 50 meV per atom above another structure of this formula, one from Alexandria in space group Cmcm."]}, "run_times": {"this_property": ["r²SCAN single point with electric field gradients (3 atoms, 21,952 k-points): 1.7 min on 4 vCPUs (Intel Xeon).", "r²SCAN single point with electric field gradients on a coarser k-mesh as a check (3 atoms, 8,000 k-points): 47 s on 4 vCPUs (Intel Xeon).", "r²SCAN single point (3 atoms, 4,608 k-points): 31 s on 4 vCPUs (Intel Xeon).", "Together these used 12 vCPU-minutes."]}}